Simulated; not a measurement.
{"formula": "YAg2Si2", "space_group": "I4/mmm", "property": "dilute substitutional solute", "of": {"solute": "Ga"}, "method": {"name": "r²SCAN supercell, relaxed in a fixed cell and corrected for its strain", "program": "dft", "known_error": "In pure non-magnetic metals, plain r²SCAN missed 22 measured heats of solution by 0.13 eV on average and up to 0.5, 32 changes of volume by 0.6 Å³ and up to 3.8, with transition metals' the worst, and 18 bindings with a vacancy by 0.07 eV and up to 0.2, and all three heats at saturation were 0.3 to 0.7 eV too high; no compound was checked."}, "notes": ["One atom of Ga took the place of one of Si or Ag or Y in a supercell of 50 atoms that repeats every 9.3 Å, and the atoms were relaxed in the fixed cell. Each of three unlike sites was calculated."], "values": {"replaces": "Si", "heat_of_solution_from_its_element_eV": -0.22, "chemical_potential_of_the_replaced_atom_for_that_heat_from_its_element_eV": -0.17, "heat_of_solution_at_saturation_eV": 0.07, "change_of_volume_Å3_per_solute_atom": 2.4}, "structure": {"cell": {"a": 4.137, "c": 10.733}, "sites": [["Y", "2a", 0, 0, 0], ["Ag", "4d", 0, 0.5, 0.25], ["Si", "4e", 0, 0, 0.3937]], "relaxed_in": "r²SCAN", "starting_structure": "a calculated one from the Materials Cloud three-dimensional crystals database, as copied in the data set Massive Atomic Diversity"}, "ground_state": {"method": "r²SCAN", "program": "dft", "energy_above_hull_meV_per_atom": 0, "magnetic_order": "none"}, "notes_on_the_results": {"notes": ["Its heat of solution on Si is −0.22 eV, counted from α-Ga (space group Cmce), so dissolving it gives off heat. That is for the growth of the host that favours the solute most, with a chemical potential, counted from the element at 0 K, of −0.17 eV for Si, in equilibrium with elemental Ag and solid YAgSi from the Materials Project. The heat would be 0.44 eV on Ag and 2.10 eV on Y, in the growth that favours each. So those differences needn't be site preferences. The Ga prefers the site of Si to that of Ag by 0.74 eV where the host is grown poorest in Si, the site of Si to that of Ag by 0.49 eV where it is poorest in Ag, and the site of Si to that of Ag by 0.57 eV where it is poorest in Y. At saturation the heat on Si is 0.07 eV, with chemical potentials, counted from the elements at 0 K, of −0.12 eV for Ga and 0.00 eV for Si, in equilibrium with elemental Ag and solid Y₂Ga₃Si from Alexandria. That heat depends on how stable solid Y₂Ga₃Si really is, for which only a predicted structure was used. The higher the heat at saturation, the less dissolves.", "With the Ga on Si, relaxing moves the nearest atoms: 1 Si by 0.01 Å outwards; 4 Ag by 0.04 Å outwards. The Ga ends 0.03 Å off the site, and as nearest neighbours has 1 Si at 2.32 Å and 4 Ag at 2.60 Å. By the cell's stress and the host's bulk modulus, each atom of Ga would swell the crystal by 2.4 Å³, or 13% of a mean atom's volume. This state has no moments, and no run started with one on the solute.", "On Ag the Ga would change the volume by −1.3 Å³, and has 4 Si at 2.56 Å and 4 Ag at 2.93 Å. On Y it would change the volume by +3.8 Å³, and has 8 Si at 3.15 Å and 8 Ag at 3.39 Å.", "No site between the atoms was calculated. Each cell was relaxed again after the Ga had been pushed 0.3 Å off its place, so that no symmetry could hold it. That gained no more than 0.02 eV. A lower form may still have been missed. Zero-point motion and the entropy of vibrations are left out."]}, "run_times": {"this_property": ["Choice of a supercell: 4 s on 16 vCPUs (AMD EPYC).", "r²SCAN single point, 9 runs: from 22 s (5 atoms, 1,960 k-points) to 4.3 min (50 atoms, 196 k-points) on 16 vCPUs (AMD EPYC), summing to 13 min.", "r²SCAN relaxation in a fixed cell, 9 runs (50 atoms, 18 k-points): from 21 s (4 steps) to 53 s (5 steps) on 16 vCPUs (AMD EPYC), summing to 5.0 min.", "Together these used 4.9 vCPU-hours.", "Its runs, timed or not, include those on the perfect crystal, but not any shared ones behind its elements' energies and its competing phases."]}}